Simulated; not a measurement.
{"formula": "Ca3TaNb3N8", "space_group": "R-3m", "property": "relaxed structure and formation energy", "method": {"name": "r²SCAN", "program": "dft", "known_error": "On compounds other than oxides and halides in our tests, it missed measured formation enthalpies by 0.06 eV per atom and volumes by 1.6% on average. Its competing phases and elements may have used any of our builds. Put on one zero, their energies agreed within 0.13 meV per atom in nine of ten, but about one magnetic run in fifty ended in another state."}, "notes": ["A learned potential took the relaxation's first steps, and DFT finished it. No distortion of lower symmetry was looked for, except any that an order of spins or orbitals brings, so the crystal may be unstable against one.", "The values with spin–orbit coupling rest on a further run, with no atom moved. All the others leave it out.", "The hull is built from a list of measured and predicted phases of these elements, in the same method. Most of those were relaxed by a learned potential and then loosely by DFT, which in a few left the potential's cell as it was.", "In our tests the cohesive energies of 22 transition metals missed by 0.4 eV per atom on average, and a compound carries its elements' errors in proportion.", "The states at the Fermi level are averaged over about 0.1 eV.", "A label such as N1 counts that element's sites, in the structure's order.", "The formation energy is relative to fcc Ca, bcc Ta, bcc Nb and N₂ molecules.", "Our list of phases has no other structure of this formula, so none was compared."], "structure": {"cell": {"a": 6.26, "c": 16.848}, "sites": [["Ca", "9d", 0.5, 0, 0.5], ["Ta", "3a", 0, 0, 0], ["Nb", "9e", 0.5, 0, 0], ["N", "6c", 0, 0, 0.2609], ["N", "18h", 0.1636, 0.8364, 0.0669]], "relaxed_in": "r²SCAN", "before_relaxation": {"source": "a calculated one from the Alexandria database", "space_group": "R-3m", "cell": {"a": 6.3, "c": 16.972}, "sites": [["Ca", "9d", 0.5, 0, 0.5], ["Ta", "3a", 0, 0, 0], ["Nb", "9e", 0.5, 0, 0], ["N", "6c", 0, 0, 0.2601], ["N", "18h", 0.1633, 0.8367, 0.0676]]}}, "values": {"formation_energy_eV_per_atom": -1.329, "energy_above_hull_meV_per_atom": 37, "cohesive_energy_eV_per_atom": 6.12, "band_gap_eV": 0.0, "states_at_fermi_level_per_eV_per_atom": 0.25, "unenhanced_sommerfeld_coefficient_mJ_per_K2_per_mol_of_atoms": 0.6, "density_g_per_cm3": 6.03, "volume_Å3_per_atom": 12.71, "magnetic_order": "none", "formation_energy_with_spin_orbit_eV_per_atom": -1.328, "band_gap_with_spin_orbit_eV": 0.0, "states_at_fermi_level_with_spin_orbit_per_eV_per_atom": 0.25, "dimensions_of_bonding": 3, "is_polar": false, "nearest_neighbours_Å": {"Ta–N": 2.1, "Nb–N": 2.14, "Ca–N": 2.41}, "neighbours": {"Ca": "6 N (2 at 2.41 and 4 at 2.46 Å) [CaN₆ octahedron, angles 77 to 103°]", "Ta": "6 N at 2.10 Å and 6 Nb at 3.13 Å [TaN₆ octahedron, angles 86 to 94°]", "Nb": "6 N (4 at 2.14 and 2 at 2.18 Å), 2 Ta at 3.13 Å and 4 Nb at 3.13 Å [NbN₆ octahedron, angles 84 to 96°]", "N1": "3 Nb at 2.18 Å and 3 Ca at 2.41 Å", "N2": "1 Ta at 2.10 Å, 2 Nb at 2.14 Å and 2 Ca at 2.46 Å"}, "shortest_distances_of_other_pairs_Å": {"Ca–Ca": 3.13, "Ca–Ta": 3.34, "Ca–Nb": 3.34}, "lowest_mixture_of_other_formulas": [{"formula": "Ca2NbN3", "space_group": "Cmc2_1", "share_of_atoms": 0.457, "formation_energy_eV_per_atom": -1.413, "structure_is_from": "our own calculations"}, {"formula": "CaTa2N4", "space_group": "Cmcm", "share_of_atoms": 0.233, "formation_energy_eV_per_atom": -1.394, "structure_is_from": "OQMD"}, {"formula": "Nb5N6", "space_group": "P6_3/mcm", "share_of_atoms": 0.209, "formation_energy_eV_per_atom": -1.285, "structure_is_from": "the Materials Project"}, {"formula": "CaNb2N4", "space_group": "Cmcm", "share_of_atoms": 0.1, "formation_energy_eV_per_atom": -1.25, "structure_is_by_analogy": true}], "energy_above_that_mixture_meV_per_atom": 37}, "notes_on_the_results": {"notes": ["Through its 6 N, Ca shares edges with 4 Ca, 2 Ta and 4 Nb, and corners with 6 Nb. Through its 6 N, Ta shares edges with 6 Ca and 6 Nb. Through its 6 N, Nb shares edges with 4 Ca, 2 Ta and 4 Nb, and corners with 6 Ca.", "No lower state came from starting with parallel or opposed spins."]}, "run_times": {"relaxation_and_ground_state": ["The learned potential PET-MAD, first guess at the structure, which DFT may not use (15 atoms): 17 s on 4 vCPUs (AMD EPYC).", "r²SCAN single point, 6 runs (15 atoms): from 10 s (6×6×6 k-mesh, light settings) to 17 s (448 k-points) on 4 vCPUs (AMD EPYC), summing to 89 s.", "r²SCAN single point, 5 runs (spin-polarised, light settings): from 13 s (15 atoms, 6×6×6 k-mesh) to 33 s (30 atoms, 108 k-points) on 16 vCPUs (AMD EPYC), summing to 1.9 min.", "r²SCAN relaxation (15 atoms, 6×6×6 k-mesh, 5 steps): 9 s on 16 vCPUs (AMD EPYC).", "r²SCAN single point with band energies (15 atoms, 320 k-points, bands at 162 k-points): 10 s on 16 vCPUs (AMD EPYC).", "r²SCAN single point with density of states (15 atoms, 100 k-points, 800-point k-mesh for the density of states): 11 s on 16 vCPUs (AMD EPYC).", "r²SCAN+SOC single point with density of states (15 atoms, 100 k-points, 800-point k-mesh for the density of states): 19 s on 16 vCPUs (AMD EPYC).", "Together these used 50 vCPU-minutes."]}}